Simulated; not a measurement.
{"formula": "RuIr3O8", "space_group": "Immm", "property": "phonon-limited electrical resistivity", "method": {"name": "An attempt at harmonic phonons and their coupling to the electrons by linear response in r²SCAN, without spin–orbit coupling, and then at the Boltzmann equation, whose result our own script scales to the converged plasma energy", "program": "dft", "known_error": "In our tests it gave 0.35 to 1.6 times the measured resistivities of 37 compounds, and typically 0.85 times."}, "notes": ["The resistivity is the ordered model's. Scattering by disorder is left out, and can far outweigh the phonons', so the disordered alloy's may be many times higher.", "Spin–orbit coupling is left out, which may matter with Ir.", "The remaining notes are on the crystal's structure and ground state.", "Without a U, r²SCAN can turn an insulating oxide or halide with moments into a metal.", "The magnetic orders were compared without spin–orbit coupling, which is strong on Ru, and can change which is lowest.", "r²SCAN can give a metal moments that are too large, or that the real one lacks, and can choose the wrong order."], "caution": "Some of these results are doubtful; see the notes after them.", "values": {"resistivity_300K_microohm_cm": null}, "structure": {"cell": {"a": 6.301, "b": 6.342, "c": 6.346}, "sites": [["Ru", "2a", 0, 0, 0], ["Ir", "2b", 0, 0.5, 0.5], ["Ir", "4f", 0.2509, 0.5, 0], ["O", "4i", 0, 0, 0.3077], ["O", "4j", 0.5, 0, 0.3081], ["O", "8n", 0.2493, 0.1918, 0]], "relaxed_in": "r²SCAN", "starting_structure": "an ordered model of a disordered alloy, made by putting other elements into a structure from the Materials Project or the Crystallography Open Database and relaxing it with the learned potential PET-OMat"}, "ground_state": {"method": "r²SCAN", "program": "dft", "energy_above_hull_meV_per_atom": 0, "magnetic_order": "ferromagnetic"}, "notes_on_the_results": {"notes": ["No value is given. The ground state has moments, which a run in PBEsol didn't keep, and this calculation is of the crystal without them.", "The run's numbers follow all the same. They may be far off.", "The DFT code relaxed the crystal again in r²SCAN, where its volume is 0.1% smaller. Linear response gave its harmonic phonons and their coupling to the electrons, on a mesh that stands for a supercell 13 Å wide. The electrons' smearing of 0.4 eV, with which the phonons were calculated, can hide a weak charge-density wave.", "By the Boltzmann equation, phonons give a perfect crystal 12.8 μΩ cm at 300 K, as the inverse of its mean conductivity. It is 21.3 along a, 10.8 along b and 10.7 along c.", "Carriers, in r²SCAN: a plasma energy of 3.43 eV, 0.53 states per eV per atom at the Fermi level, and a root mean square speed of 0.30 × 10⁶ m/s. The plasma energy is a root mean square over directions. It is 2.70 along a, 3.70 along b and 3.78 along c. The density of states is averaged over much less than 0.1 eV, and a mean over that range differs from it.", "Scattering: λ = 0.21, and λ_tr = 0.23 with each collision counted by how much it turns the current. Half of λ_tr comes from phonons under 68.9 meV. The lifetime, by Drude's formula, is 32.4 fs.", "In μΩ cm, the resistivity is 1207 λ_tr over the square of the plasma energy in eV, times 0.65 for how fully 300 K excites the phonons, and times 0.85 for the rest: the current favours the states that scatter least, and the bands change within kT of the Fermi level. With only the temperature and the phonons' excitation changed, as in Ziman's formula, it rises by 0.566% per K at 300 K, and falls to 0.66 μΩ cm at 77 K, where that formula errs high. Half of the resistivity at 77 K comes from phonons under 20.6 meV.", "The mean free path, weighted by the current, is 12.4 nm. A square wire 8 nm wide along c, the best of three directions at right angles, would have 19.3 μΩ cm, if its walls scatter every electron diffusely. Wires in other directions may differ: in our two tests on cubic metals, they gave up to 7% more in NiAl, and about twice as much in ReO₃.", "By Drude's formula, the resistivity is scaled from the plasma energy on the Fermi surface's mesh to the converged one. The mean free path isn't scaled, and its change with the mesh isn't given. With an eighth of the points on the mesh for the Fermi surface, the resistivity comes out 1% lower, and the wire's differs by under 1%. The full mesh's density of states is within 3% of the converged one. The phonons' own mesh wasn't refined. The phonons were calculated directly at only some of the wavevectors that would double the primitive cell, so an instability there could be missed. They are only interpolated at q = (0, 0.5, 0.5) and q = (0.5, 0, 0.5) in the reciprocal axes of the cell that is given."]}, "run_times": {"this_property": ["r²SCAN single point, 2 runs (12 atoms): 6 s (72 k-points) and 14 s (9×9×9 k-mesh) on 4 vCPUs (AMD EPYC).", "r²SCAN relaxation (12 atoms, 288 k-points, 5 steps): 7 s on 16 vCPUs (AMD EPYC).", "r²SCAN DFPT electron–phonon coupling with its ground state, Boltzmann resistivity and Eliashberg equations (12 atoms, 432 k-points, 16-point q-mesh, 8,192-point fine k- and q-mesh): 2.2 h on 60 vCPUs (AMD EPYC).", "Together these used 135 vCPU-hours."]}}